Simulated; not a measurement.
{"formula": "Sr2AgZn6Al", "space_group": "C2/m", "property": "plasma frequency and Fermi velocity", "method": {"name": "r²SCAN", "program": "The DFT code and BoltzTraP2 26.3.1", "known_error": "In our tests on 28 metals, its plasma frequencies missed the measured ones by 13% in the median and were mostly too high, most of all in the magnets Fe and FeSn, at 1.7 and 2.6 times the measured."}, "notes": ["BoltzTraP2 interpolated the bands from 5368 irreducible k-points. The sums over the Fermi surface are at 300 K, without spin–orbit coupling. The plasma frequency is Drude's, unscreened. All electrons are taken to have one mean free path λ, which isn't calculated. Correlations that make electrons heavier are left out."], "structure": {"cell": {"a": 12.951, "b": 5.122, "c": 9.006, "beta": 133.59}, "sites": [["Sr", "4i", 0.2523, 0, 0.8056], ["Ag", "2a", 0, 0, 0], ["Zn", "4i", 0.2506, 0, 0.4227], ["Zn", "8j", 0.0242, 0.2483, 0.278], ["Al", "2d", 0, 0.5, 0.5]], "relaxed_in": "r²SCAN", "starting_structure": "a calculated one from the Alexandria database"}, "values": {"plasma_frequency_eV": 3.68, "rms_fermi_velocity_1e5_m_per_s": 4.9, "resistivity_times_mean_free_path_1e-16_ohm_m2": 19.8, "lowest_plasma_frequency_eV": 2.62, "highest_plasma_frequency_eV": 4.64, "resistivity_times_mean_free_path_along_best_axis_1e-16_ohm_m2": 13.7, "resistivity_times_mean_free_path_along_worst_axis_1e-16_ohm_m2": 35.9}, "ground_state": {"method": "r²SCAN", "program": "dft", "energy_above_hull_meV_per_atom": 91, "magnetic_order": "none"}, "notes_on_the_results": {"notes": ["The plasma frequency is 4.64 eV along b, 3.49 at 3° from c and 2.62 at 3° from the normal to the bc plane, with a root mean square of 3.68. On their own k-mesh, these sums have 0.47 states per eV and atom at the Fermi level.", "The resistivity times λ is 13.7 × 10⁻¹⁶ Ω m² along b, 19.8 at 2° from c and 35.9 at 2° from the normal to the bc plane, with a harmonic mean of 19.8."]}, "run_times": {"this_property": ["r²SCAN single point with band energies, 11 runs (10 atoms, 240 k-points): from 11 s (bands at 104 k-points) to 55 s (bands at 1,963 k-points) on 16 vCPUs (AMD EPYC), summing to 5.3 min.", "BoltzTraP2, band interpolation and Boltzmann transport, 4 runs (10 atoms, 5 bands): from 5 s (104 irreducible k-points) to 19 s (1,963 irreducible k-points) on 4 vCPUs (Intel Xeon), summing to 40 s.", "BoltzTraP2, band interpolation and Boltzmann transport (10 atoms, 5 bands, 5,368 irreducible k-points): 66 s on 32 vCPUs (AMD EPYC).", "Together these used 2.0 vCPU-hours."]}}